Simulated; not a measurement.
{"film": "CoSi2", "face": "CoSi₂(110)", "precursor": "Co(acac)3", "co_reactants": ["Si2H6"], "abbreviations": {"Hacac": "acetylacetone (enol), C5H8O2", "acac": "acetylacetonate, C5H7O2"}, "about": "A calculated cycle of thermal atomic layer deposition (ALD), in growth on one face of the film itself, so it says nothing of nucleation on another material. Its values are calculated, and use a measurement only where they say so. The precursor and the process may never have been tried, and volatility wasn't calculated. * marks an adsorbed species, (g) a gas and (s) a solid. Formulas show which atoms are joined, and no multiple bonds.", "caveat": "In rev-vdW-DF2's tests of this slab with Cl, CO and an adatom, a finer k-mesh than the energies' moved an energy of adsorption by up to 0.03 eV (1.8%), a wider cell (where the site was the same) by 0.02 eV (1.3%), and more held layers by 0.03 eV (1.8%), where the percentages are of those energies' mean size.", "series": ["Thermal ALD on CoSi₂(110) with Si2H6, in which the metal's precursor changes", "Thermal ALD on CoSi₂(110) from Co(acac)3, in which the co-reactant changes", "Thermal ALD from Co(acac)3 and Si2H6, in which the film or its face changes"], "conditions": "Co(acac)3 at 10 Pa for 2 s, then Si2H6 at 100 Pa for 10 s, each followed by 5 s in vacuum.", "method": {"slab": "The slab was cut from the crystal at rev-vdW-DF2's lattice (a = 5.349 Å), and is 7.6 Å thick, with its lowest 60% of atoms held and Co and Si outermost. In rev-vdW-DF2 its surface energy is 16% above that of the lowest face that was tried, (111), at chemical potentials midway between those of the film's equilibria with its two neighbouring solids.", "dft": "Plane-wave PAW DFT in our DFT code. Each adsorbed fragment and each step was calculated alone on a slab about 11 to 14 Å wide. Learned potentials proposed poses and paths, and rev-vdW-DF2 gave the structures and the adsorbates' harmonic vibrations. r²SCAN+rVV10, optB88-vdW and RPBE are single points on those. optB88-vdW is close kin to rev-vdW-DF2, so their agreement shows little. RPBE has no dispersion, and can leave a molecule unbound on those structures, which acts as a false barrier to its landing, so its kinetics means little for bulky precursors.", "network": "The steps were listed by rule: the loss of each ligand, the scissions of small fragments, chosen transfers of H and of ligands, and the ways to volatile products. A step outside that list may be faster. A metal complex or silane that any of our cycles doses is taken only in the pose in which it lands, even where a step makes it on the face. Some have a form that is lower by 0.2 to about 2 eV, so such a step can be far too slow. A larger ligand breaks down only by the one or two routes that a rough search with the learned potential PET-MAD found easiest, and takes H in one order. That choice matters: for one Ru precursor, adding other cycles' carbon fragments cut the growth 7 to 600 times, and the precursor's own deposition thousands of times.", "rates": "Harmonic transition-state theory, on the adsorbates' own modes less a saddle's lowest, with those under 50 cm⁻¹ raised to that, and ideal gases with their full entropy. There's no tunnelling, and equivalent paths count once. Diffusion and a molecule's landing in its adsorbed state are assumed to have no barrier. An atom joins or leaves a solid, with no barrier, as a bare adatom. On a flat face a lone one usually lies well above the solid, so the last ligand may leave more easily at a real step or island. A metal atom can also do so with one of the face's O, as at a kink, and in a further run with one halogen. Either can give etching, which may or may not be real. Where DFT's layers of a compound film's own elements, or of Al or Zn, gather into islands, atoms also pass straight between those and the solids, which can speed etching as well as growth, though a step's values are a lone adatom's. Other atoms first have to leave theirs.", "simulation": "Our own mean-field rate equations, with 15 sites a nm² and nothing fitted to measurements, ran from the clean face for up to 100 cycles. Residues can go on building up for thousands, so even a growth that isn't marked as still changing may later fall, or stop. By-products never return, one with a metal, Si or B but no C or H leaves no faster than its vapour pressure in that functional allows (where it isn't also a reactant, and the calculated solids and 100 Pa of O2 can make it up; RPBE's is often many powers of ten above the others', and can give false etching), and the face keeps its structure. In a cycle, residues stay on top and block the face, and a solid that their chemical potentials favour is only noted. The precursor was also run by itself, on the steps that all its cycles on this face share, and once more with its metal's carbides, nitrides, oxides and phosphides free to grow and one atomic layer of the film within reach. Any carbon of its own can also become graphite, with no barrier, in a third such run, and in no other. In those three its own O, and its N except on a nitride, are crowded as its other fragments are. No other solid has a surface of its own, so the model can miss the growth of an oxide that ends a real window. The cycles ended sooner only where they repeated exactly, or were very slow to integrate. Any others are marked as still changing if their deposit varied by over 5% plus 0.005 atoms a nm² in the last 30, unless they swing. A swing's mean can depend on the time steps. The metal and each calculated compound of the film's two elements can grow, with no barrier to nucleation or to mixing, though a bare metal atom reaches a compound only through its pure solid, and one atomic layer of the earlier film can react in each cycle, or in the whole of a reactant's run by itself. Many windows rest on that depth. Si or B that nothing takes up stays adsorbed, so its dose limits itself by assumption. Bare foreign adatoms that are under 1e-20 a site name no solid, unless the face also holds islands of them, or bare carbon chains.", "crowding": "A fragment's binding weakens as in DFT's layers of it, or of one with the same two or more atoms other than H, and steeply beyond the densest, which a small cell can make too sharp for a large ligand. Any other, and NH3, is raised by the layer's spreading pressure times its van der Waals footprint, and if it's volatile by at most its binding. Any attraction in DFT's layers is left out, unless single atoms gather into islands. A gas with a calculated vapour pressure counts as volatile above 1e-4 Pa, a sharp switch that can itself start or stop the growth. Only this cycle's own layers lend their curves, so another cycle on this face may crowd the same fragment differently. A molecule that may lie on top of the layer takes almost no room, so one that evaporates slowly can pile up past a layer. A metal complex's saddle is raised as its reactants are, and any other by the mean of its two sides. There are no hydrogen bonds between unlike species, so NH3 and H2O are hindered too much. In 5678 of our rev-vdW-DF2 calculations of a fragment or a saddle in a layer of another, made after this rule was chosen, the mean rise was 0.52 eV, and 0.80 eV by this rule, whose mean error was 0.50 eV (77% of the rises' mean size). 40% of those layers were of O, CO, Cl or F, and 75% on pure metals. A full layer can jam, since a step's products need their whole size in it, which can give a false lack of growth. Growth can be very sensitive to those sizes: making one residue 7% smaller cut one cycle's a hundredfold, and giving fragments that differ only in H their own sizes, in place of one, moved some onsets by over 200 K, in several functionals alike. The model also assumes that H crowds only H, that bare metal atoms crowd only each other, that a co-reactant's own O, N, halogen, Si, B, Al or Zn species crowd only each other (but for O beside a halide or oxide precursor), and that all the rest crowd each other. In DFT's layers those groups do crowd each other. The assumption stands in for a real layer's defects and for reactions on top of it, so the groups' amounts can add up to more than a real face holds. One further run has a single group. Where a layer was calculated in two cells, and its lone fragment binds more strongly in the wider one than in the narrower, that gain is left out, as is any smaller repulsion."}, "checks_against_measurements": ["This model missed our pass mark against published processes (70% of each outcome right, and temperatures within 50 K, better than guessing their median and 75% in order). So did an earlier version, whose cases guided its changes. It ran at its own doses, on flat faces, and is fitted to no case, but wasn't built blind to any. Growth counted, self-limited or not, at any temperature that the paper tried, unless one foreign solid stayed favoured. The figures are rev-vdW-DF2's. Its new cases are too few for a pass. Of 6 processes that grew the metal, it grew it in 3, but all of those are just old cases with one more dose. In 6 that grew an oxide or a nitride, it grew no metal, but nothing else either. For 7 precursors, its temperatures of decomposition were a mean 219 K from the published ones (42% of the absolute temperature; +162 K with its sign), or 120 K (23%; +40 K) if their carbon can become graphite, against 85 K for guessing their median. Many of the published ones are only upper bounds, and one is disputed. On the old cases, which are no test of the changes, it grew the metal in 19 of the 24 that did (RPBE in 4, and rev-vdW-DF2 in 2 if every adsorbate crowds every other), and wrongly in 3 of the 11 that didn't. It was off by 78 K (16%; +58 K) in 18 lowest reported temperatures of growth, against 47 K for guessing, and by 267 K (50%; +255 K) in 8 of decomposition, or 126 K (24%; +37 K) with graphite, against 86 K. Temperatures outside 50 to 650 °C count as those ends, and without graphite 9 of the 15 precursors didn't decompose below 650 °C. Most of the processes that grew the metal burn the ligands of Ru, Rh or Ir, and none confirms the model's growth from a chloride, or of a silicide or an aluminide.", "The model also missed our pass mark on published processes for Co, Cu, Ni, Pt, W and four nitrides, with no silicide or aluminide among them. They were listed beforehand, but the model was then changed after runs on closely related cycles, and a few weren't calculated. In rev-vdW-DF2 it grew the metal in 13 of 15 that did (7 if every adsorbate crowds every other, and 4 in RPBE), though two of those were only a Cu precursor's own decomposition. The count stayed at 13 until more of nitrogen's steps were added, which made it 14, but that came after these results had been seen, so the gain is no test. It grew the metal in just 2 of 12 more that had been set aside as poorer tests. It grew a conducting nitride in 2 of 10 that did, and only from 450 °C. Of 28 that gave an oxide, another nitride or nothing, it wrongly grew the conductor in 11 (4 with that crowding), and nothing in 14. With O₂ or O₃ as the only co-reactant, all 12 processes of Co, Cu, Ni and W really gave oxides, but it gave the metal in 7. It was off by a mean 122 K (23% of the absolute temperature; +89 K with its sign) in 11 lowest reported temperatures of growth, most of all on the nitrides, against 79 K for guessing their median. In 11 temperatures of decomposition, many only bounds and none on Cu or Ni, it was off by 264 K (51%; +264 K), or 135 K (26%; +84 K) with graphite, against 66 K. Those figures count as 650 °C the 2 that didn't grow below that, and the 7 that didn't decompose (1 with graphite).", "Against the tabulated enthalpies of 26 whole reactions of 12 precursors (halides, carbonyls and RuO₄), for each molecule of precursor, the mean absolute error was 1.57 eV (47% of the mean size) in rev-vdW-DF2, 1.59 (47%) in r²SCAN+rVV10, 1.94 (57%) in optB88-vdW and 1.76 (52%) in RPBE. Every one was too far uphill in every method, so the methods' spread doesn't show this error. VASP repeated three of them in all but RPBE, and was a further 0.05 to 0.36 eV uphill (2% to 13% of the error). In rev-vdW-DF2, 93 differences between them of over 0.3 eV (5.1 on average) were 15% off, and 95% had the right sign. So rev-vdW-DF2 missed our pass mark (0.5 eV and 15%). For 3 that burn two precursors' ligands, the mean absolute error was 5.53 eV (8.9% of the mean size) in rev-vdW-DF2, 4.46 (7.1%) in r²SCAN+rVV10, 5.67 (9.1%) in optB88-vdW and 4.88 (7.8%) in RPBE. So rev-vdW-DF2 missed our pass mark (the same).", "Against 15 barriers of small molecules on Ru, Rh, Ir and NiAl, derived from measurements (three are those of functionals that match molecular beams, one of them RPBE), the mean absolute error was 0.41 eV (46% of the mean size) in rev-vdW-DF2, 0.50 (55%) in r²SCAN+rVV10, 0.35 (39%) in optB88-vdW and 0.16 (18%) in RPBE. On average rev-vdW-DF2 put the 7 from the gas 0.56 eV (77%) too low, the 5 splittings on the surface 0.29 eV (31%) too low and the 3 recombinations 0.28 eV (22%) too high. In rev-vdW-DF2, 29 differences between them of over 0.2 eV (0.87 on average) were 58% off, and 86% had the right sign. So rev-vdW-DF2 missed our pass mark (0.2 eV and 25%, with differences under 50% off and 85% right in sign). RPBE met it. Trends between faces are barely tested. No measured case had a halogen, a precursor or a large ligand, or was on Mo or a silicide.", "Against 9 binding energies of H, O and small molecules on Ru, Rh and Ir, derived from measurements, the mean absolute error was 0.33 eV (29% of the mean size) in rev-vdW-DF2, 0.49 (43%) in r²SCAN+rVV10, 0.33 (29%) in optB88-vdW and 0.29 (25%) in RPBE. In rev-vdW-DF2, all of them were too strong. RPBE's error is mostly that of NH₃ and two alkanes, which it binds too weakly or not at all. In rev-vdW-DF2, 7 differences between them of over 0.2 eV (0.61 on average) were 25% off, and 100% had the right sign. So rev-vdW-DF2 missed our pass mark (0.2 eV and 25%, with differences under 50% off and 85% right in sign). Trends between faces are barely tested. No measured case had a halogen, a precursor or a large ligand, or was on Mo or a compound."], "this_network": {"fragments": 84, "steps": {"with a saddle": 109, "with no saddle on their lowest proposed path": 2, "with an estimated top": 3, "dropped, since a fragment of theirs falls apart by itself": 1}, "layers": 15}, "how_steps_are_given": "Each functional's list is the reaction energy and the barrier (electronic, in eV), and log10 of the rate constant per second at 200, 300 and 400 °C. All are for the bare face, and count from reactants that lie apart, so crowding changes them. A rate is the constant times each reactant's coverage, and a landing's is for one site at its dose's pressure. The bonds and the prefactor are rev-vdW-DF2's, and the prefactor goes with the electronic barrier at 300 °C. The lists of fastest steps rank only scissions, chosen transfers and desorption, and not additions or most other reverse steps, which may be faster.", "cycle": {"simulation": "rev-vdW-DF2's at 400 °C", "outcome": "no growth of CoSi2, with solid C favoured", "route": "A closed route for one unit of film, which doesn't run at any useful rate. It's pieced together from the commonest steps in any of that simulation's cycles, with a preference for taking up a co-reactant and for ordinary by-products.", "net": {"reaction": "Co(acac)3(g) + Si2H6(g) → CoSi2(s) + 3 CH3CCH(g) + 6 CO(g) + 15/2 H2(g)", "electronic energy, and free energy at 200, 300 and 400 °C with each gas at 1 bar, in eV": {"rev-vdW-DF2": [13.14, 1.32, -0.78, -2.87], "r²SCAN+rVV10": [14.91, 3.09, 1.0, -1.1], "optB88-vdW": [13.19, 1.36, -0.73, -2.83], "RPBE": [10.7, -1.13, -3.22, -5.32]}, "agreement": "The functionals disagree on the sign at 300 °C, where they differ by up to 4.22 eV, or 295% of its mean size.", "by_other_methods": {"about": "Enthalpy at 298 K, partly from measurement. The gases and the solid's free atoms are in each method, in Gaussians, with rev-vdW-DF2's vibrations. The atoms condense by their elements' measured enthalpies of sublimation (CRC Handbook, 2000), and a compound forms from its elements in rev-vdW-DF2. It has no spin–orbit coupling, whose lowering of a heavy atom would put deposition further downhill. No rate or simulation uses it. Against the tabulated enthalpies of 12 reductions of gaseous halides and oxides by H₂, the mean absolute error was 0.46 eV (20% of the mean size) in ωB97M-V, 0.55 (23%) in ωB97M(2) and 0.35 (15%) in CCSD(T). So ωB97M-V missed our pass mark (0.5 eV and 15%). On the 26 reactions by which the slabs' methods were checked, the mean absolute error was 0.72 eV (21% of the mean size) in ωB97M-V, 0.85 (25%) in ωB97M(2) and 0.32 (9.4%) in CCSD(T). On the 3 that burn ligands, the mean absolute error was 1.68 eV (2.7% of the mean size) in ωB97M-V, 1.68 (2.7%) in ωB97M(2) and 0.32 (2.1%) in CCSD(T) (on the 1 that gave a value). No scored case had Rh or Ir. The double hybrid ωB97M(2) can break down on Ni and Co complexes: it gives 4.0 eV for Ni(CO)4 → Ni + 4 CO, over twice CCSD(T)'s 1.9. No scored case had Co.", "enthalpy_at_25_°C_eV": {"ωB97M-V": 9.25, "ωB97M(2)": 9.79}}}, "doses": [{"dose": "Co(acac)3", "sum": "Co(acac)3(g) + 2 Si* → CoSi2(s) + 3 CH3CCH(g) + 3/2 CH2CCC* + 3 H2(g) + 6 O*", "steps": [{"step": "Co(acac)3(g) → Co(acac)3*", "rev-vdW-DF2": [-1.95, 0.0, 3.6, 3.6, 3.6], "r²SCAN+rVV10": [-2.53, 0.0, 3.6, 3.6, 3.6], "optB88-vdW": [-2.01, 0.0, 3.6, 3.6, 3.6], "RPBE": [1.55, 1.55, -22.6, -19.7, -17.7]}, {"step": "Co(acac)3* → Co(acac)2* + acac*", "note": "Its top is the highest of several saddles.", "rev-vdW-DF2": [-2.16, 0.74, 6.7, 8.0, 9.0], "r²SCAN+rVV10": [-2.03, 0.64, 7.8, 8.9, 9.7], "optB88-vdW": [-2.11, 0.67, 7.5, 8.7, 9.6], "RPBE": [-1.95, 0.45, 9.8, 10.6, 11.2], "bonds_at_the_saddle": "Co–O 3.01 Å", "log10_prefactor": 14.6}, {"step": "Co(acac)2* → Co(acac)* + acac*", "rev-vdW-DF2": [-1.63, 0.94, 3.5, 5.3, 6.5], "r²SCAN+rVV10": [-1.48, 0.51, 8.1, 9.1, 9.7], "optB88-vdW": [-1.41, 0.9, 4.0, 5.6, 6.8], "RPBE": [-1.59, 0.23, 11.1, 11.5, 11.8], "bonds_at_the_saddle": "Co–O 2.28 Å", "log10_prefactor": 13.6}, {"step": "Co(acac)* → Co* + acac*", "rev-vdW-DF2": [-0.72, 0.66, 5.2, 6.5, 7.3], "r²SCAN+rVV10": [-0.77, 0.72, 4.6, 5.9, 6.9], "optB88-vdW": [-0.75, 0.59, 6.0, 7.1, 7.9], "RPBE": [-0.8, 0.62, 5.7, 6.8, 7.7], "bonds_at_the_saddle": "Co–C 2.84 Å", "log10_prefactor": 12.3}, {"step": "acac* → CH3C(CH)O* + CH3CO*", "times": "3", "rev-vdW-DF2": [-0.03, 0.61, 7.5, 8.6, 9.4], "r²SCAN+rVV10": [-0.15, 0.64, 7.2, 8.3, 9.1], "optB88-vdW": [-0.02, 0.61, 7.6, 8.6, 9.4], "RPBE": [-0.21, 0.52, 8.5, 9.4, 10.1], "bonds_at_the_saddle": "C–C 2.16 Å", "log10_prefactor": 14.0}, {"step": "CH3C(CH)O* → CH3CCH* + O*", "times": "3", "rev-vdW-DF2": [-1.07, 0.48, 8.0, 8.8, 9.4], "r²SCAN+rVV10": [-1.17, 0.48, 8.0, 8.8, 9.4], "optB88-vdW": [-1.11, 0.51, 7.7, 8.6, 9.2], "RPBE": [-1.02, 0.59, 6.8, 7.9, 8.6], "bonds_at_the_saddle": "C–O 1.74 Å", "log10_prefactor": 13.1}, {"step": "CH3CCH* → CH3CCH(g)", "times": "3", "rev-vdW-DF2": [2.52, 2.52, -8.2, -3.6, -0.5], "r²SCAN+rVV10": [2.87, 2.87, -11.9, -6.7, -3.1], "optB88-vdW": [2.44, 2.44, -7.3, -2.9, 0.1], "RPBE": [1.69, 1.69, 0.7, 3.6, 5.7], "log10_prefactor": 18.5}, {"step": "CH3CO* → CH3C* + O*", "times": "3", "rev-vdW-DF2": [-1.15, 0.56, 7.1, 8.0, 8.7], "r²SCAN+rVV10": [-1.34, 0.64, 6.2, 7.3, 8.1], "optB88-vdW": [-1.16, 0.57, 7.0, 7.9, 8.6], "RPBE": [-1.11, 0.69, 5.6, 6.8, 7.7], "bonds_at_the_saddle": "C–O 1.73 Å", "log10_prefactor": 12.9}, {"step": "CH3C* → CH2C* + H*", "times": "3", "rev-vdW-DF2": [0.58, 0.98, 2.9, 4.5, 5.6], "r²SCAN+rVV10": [0.66, 0.99, 2.7, 4.4, 5.5], "optB88-vdW": [0.48, 1.04, 2.2, 3.9, 5.2], "RPBE": [0.72, 1.1, 1.6, 3.4, 4.7], "bonds_at_the_saddle": "C–H 1.73 Å", "log10_prefactor": 13.1}, {"step": "CH2C* → CHC* + H*", "times": "3/2", "rev-vdW-DF2": [0.41, 1.16, 2.1, 4.0, 5.4], "r²SCAN+rVV10": [0.14, 0.96, 4.3, 5.8, 6.9], "optB88-vdW": [0.56, 1.36, 0.0, 2.3, 3.9], "RPBE": [0.53, 1.21, 1.6, 3.6, 5.1], "bonds_at_the_saddle": "C–H 1.55 Å", "log10_prefactor": 14.3}, {"step": "CHC* → C2* + H*", "times": "3/2", "rev-vdW-DF2": [0.43, 1.29, 0.8, 3.1, 4.6], "r²SCAN+rVV10": [0.31, 1.4, -0.4, 2.0, 3.7], "optB88-vdW": [0.41, 1.31, 0.6, 2.9, 4.5], "RPBE": [0.49, 1.3, 0.7, 2.9, 4.5], "bonds_at_the_saddle": "C–H 1.61 Å", "log10_prefactor": 14.4}, {"step": "CH2C* + C2* → CH2CCC*", "times": "3/2", "rev-vdW-DF2": [-0.79, 0.88, 4.3, 5.9, 7.1], "r²SCAN+rVV10": [-0.79, 0.91, 4.0, 5.7, 6.8], "optB88-vdW": [-0.6, 1.0, 3.1, 4.9, 6.2], "RPBE": [-0.72, 0.92, 3.9, 5.6, 6.7], "bonds_at_the_saddle": "C–C 2.31 Å", "log10_prefactor": 13.7}, {"step": "2 H* → H2*", "times": "3", "rev-vdW-DF2": [0.13, 0.34, 10.7, 11.4, 11.8], "r²SCAN+rVV10": [0.29, 0.49, 9.2, 10.1, 10.7], "optB88-vdW": [0.09, 0.34, 10.7, 11.4, 11.8], "RPBE": [0.07, 0.31, 11.1, 11.7, 12.1], "bonds_at_the_saddle": "H–H 1.38 Å", "log10_prefactor": 14.4}, {"step": "H2* → H2(g)", "times": "3", "rev-vdW-DF2": [0.39, 0.39, 11.3, 11.8, 12.2], "r²SCAN+rVV10": [0.52, 0.52, 9.9, 10.7, 11.2], "optB88-vdW": [0.36, 0.36, 11.6, 12.1, 12.4], "RPBE": [0.22, 0.22, 13.0, 13.1, 13.1], "log10_prefactor": 15.3}, {"step": "Co* → Co(s)", "reaction_energy_eV": {"rev-vdW-DF2": 1.18, "r²SCAN+rVV10": 1.08, "optB88-vdW": 1.07, "RPBE": 1.26}}, {"step": "Co(s) + Si* → CoSi(s)", "reaction_energy_eV": {"rev-vdW-DF2": -1.18, "r²SCAN+rVV10": -0.94, "optB88-vdW": -1.02, "RPBE": -1.03}}, {"step": "CoSi(s) + Si* → CoSi2(s)", "reaction_energy_eV": {"rev-vdW-DF2": -0.18, "r²SCAN+rVV10": -0.16, "optB88-vdW": -0.19, "RPBE": -0.08}}]}, {"dose": "Si2H6", "sum": "Si2H6(g) + 3/2 CH2CCC* + 6 O* → 6 CO(g) + 9/2 H2(g) + 2 Si*", "steps": [{"step": "Si2H6(g) → 2 SiH2* + 2 H*", "note": "No minimum was found for Si2H6*, whose pieces stand for it.", "rev-vdW-DF2": [-2.1, 0.0, 5.0, 5.0, 4.9], "r²SCAN+rVV10": [-2.85, 0.0, 5.0, 5.0, 4.9], "optB88-vdW": [-1.72, 0.0, 5.0, 5.0, 4.9], "RPBE": [-1.16, 0.0, 5.0, 5.0, 4.9]}, {"step": "CH2CCC* → CH2C* + C2*", "times": "3/2", "rev-vdW-DF2": [0.79, 1.68, -3.9, -0.9, 1.3], "r²SCAN+rVV10": [0.79, 1.7, -4.2, -1.1, 1.1], "optB88-vdW": [0.6, 1.6, -3.0, -0.2, 1.9], "RPBE": [0.72, 1.64, -3.5, -0.6, 1.5], "bonds_at_the_saddle": "C–C 2.31 Å", "log10_prefactor": 13.9}, {"step": "CH2C* → CHC* + H*", "times": "3/2", "values": "as above"}, {"step": "CHC* → C2* + H*", "times": "3/2", "values": "as above"}, {"step": "C2* → 2 C*", "times": "3", "rev-vdW-DF2": [0.64, 1.59, -3.5, -0.6, 1.4], "r²SCAN+rVV10": [0.49, 1.84, -6.2, -2.8, -0.5], "optB88-vdW": [0.66, 1.55, -3.1, -0.3, 1.7], "RPBE": [0.55, 1.69, -4.5, -1.5, 0.7], "bonds_at_the_saddle": "C–C 2.17 Å", "log10_prefactor": 13.3}, {"step": "SiH2* → SiH* + H*", "times": "2", "rev-vdW-DF2": [-0.36, 0.02, 12.9, 12.9, 12.9], "r²SCAN+rVV10": [-0.53, 0.0, 13.0, 13.1, 13.1], "optB88-vdW": [-0.28, 0.09, 12.2, 12.3, 12.4], "RPBE": [-0.4, 0.0, 13.0, 13.1, 13.1], "bonds_at_the_saddle": "Si–H 2.02 Å", "log10_prefactor": 13.1}, {"step": "SiH* → Si* + H*", "times": "2", "rev-vdW-DF2": [0.36, 0.63, 7.0, 8.1, 8.9], "r²SCAN+rVV10": [0.41, 0.77, 5.5, 6.9, 7.9], "optB88-vdW": [0.27, 0.56, 7.8, 8.8, 9.5], "RPBE": [0.41, 0.68, 6.4, 7.7, 8.5], "bonds_at_the_saddle": "Si–H 2.20 Å", "log10_prefactor": 13.7}, {"step": "C* + O* → CO*", "times": "6", "rev-vdW-DF2": [0.12, 2.18, -9.8, -5.7, -2.9], "r²SCAN+rVV10": [0.36, 2.5, -13.1, -8.5, -5.3], "optB88-vdW": [0.15, 2.21, -10.1, -6.0, -3.1], "RPBE": [-0.16, 2.23, -10.2, -6.1, -3.2], "bonds_at_the_saddle": "C–O 1.78 Å", "log10_prefactor": 13.5}, {"step": "CO* → CO(g)", "times": "6", "rev-vdW-DF2": [1.72, 1.72, -1.8, 1.2, 3.3], "r²SCAN+rVV10": [1.85, 1.85, -3.2, 0.1, 2.4], "optB88-vdW": [1.71, 1.71, -1.7, 1.3, 3.4], "RPBE": [1.39, 1.39, 1.7, 4.1, 5.8], "log10_prefactor": 16.3}, {"step": "2 H* → H2*", "times": "9/2", "values": "as above"}, {"step": "H2* → H2(g)", "times": "9/2", "values": "as above"}]}]}, "competing_reactions": {"fastest_steps_of_each_reactant_and_ligand": {"Co(acac)3*": [{"step": "Co(acac)3* → Co(acac)2* + acac*", "values": "as above"}, {"step": "Co(acac)3* → Co(CH3C(O)CC(CH3)O)(acac)2* + H*", "rev-vdW-DF2": [-1.05, 0.71, 6.9, 8.0, 8.8], "r²SCAN+rVV10": [-1.36, 0.66, 7.4, 8.4, 9.2], "optB88-vdW": [-1.01, 0.81, 5.8, 7.1, 8.0], "RPBE": [-0.85, 0.96, 4.2, 5.8, 6.9], "bonds_at_the_saddle": "C–H 1.66 Å", "log10_prefactor": 14.3}, {"step": "Co(acac)3* → Co(acac)3(g)", "rev-vdW-DF2": [1.95, 1.95, 2.0, 5.7, 8.2], "r²SCAN+rVV10": [2.53, 2.53, -4.2, 0.5, 3.8], "optB88-vdW": [2.01, 2.01, 1.4, 5.2, 7.8], "RPBE": [-1.55, 0.0, 13.0, 13.1, 13.1], "log10_prefactor": 22.8}], "acac*": [{"step": "acac* → CH3C(O)CC(CH3)O* + H*", "rev-vdW-DF2": [0.21, 0.66, 8.1, 9.1, 9.8], "r²SCAN+rVV10": [0.15, 0.7, 7.6, 8.6, 9.4], "optB88-vdW": [0.2, 0.67, 7.9, 8.9, 9.7], "RPBE": [0.23, 0.73, 7.3, 8.4, 9.2], "bonds_at_the_saddle": "C–H 1.88 Å", "log10_prefactor": 14.8}, {"step": "acac* → CH3C(CH)O* + CH3CO*", "values": "as above"}, {"step": "acac* → CH3CCHC(CH3)O* + O*", "rev-vdW-DF2": [-1.22, 0.56, 7.6, 8.5, 9.2], "r²SCAN+rVV10": [-1.37, 0.56, 7.5, 8.5, 9.2], "optB88-vdW": [-1.24, 0.59, 7.2, 8.2, 8.9], "RPBE": [-1.21, 0.67, 6.4, 7.5, 8.4], "bonds_at_the_saddle": "C–O 1.78 Å", "log10_prefactor": 13.4}]}, "the_precursor_alone": {"about": "One dose and purge of the precursor on the clean face at 400 °C, in rev-vdW-DF2's simulation.", "gases_given_off_less_taken_up_per_nm2": {"H2(g)": 4.2, "Co(acac)3(g)": -0.63, "CH3CCH(g)": 0.18, "C2H2(g)": 0.028}, "left_on_each_nm2": {"Si*": 7.4, "Co*": 3.8, "O*": 3.8, "CH2CCC*": 0.91, "CH2CCCCH*": 0.75, "C2*": 0.74}, "one_of_its_routes": "Co(acac)3(g) → Co* + 3 CH2CCCCH* + 6 H2(g) + 6 O*", "steps": [{"step": "Co(acac)3(g) → Co(acac)3*", "values": "as above"}, {"step": "Co(acac)3* → Co(acac)2* + acac*", "values": "as above"}, {"step": "Co(acac)2* → Co(acac)* + acac*", "values": "as above"}, {"step": "Co(acac)* → Co(CH3C(O)CC(CH3)O)* + H*", "note": "Its top is the highest of several saddles.", "rev-vdW-DF2": [-0.03, 0.65, 6.7, 7.8, 8.6], "r²SCAN+rVV10": [-0.09, 0.73, 5.8, 7.1, 8.0], "optB88-vdW": [0.02, 0.7, 6.1, 7.4, 8.2], "RPBE": [-0.14, 0.53, 8.0, 8.9, 9.6], "bonds_at_the_saddle": "C–H 1.11 Å", "log10_prefactor": 13.5}, {"step": "Co(CH3C(O)CC(CH3)O)* → Co* + CH3C(O)CC(CH3)O*", "rev-vdW-DF2": [-0.48, 0.37, 8.7, 9.4, 9.9], "r²SCAN+rVV10": [-0.53, 0.36, 8.7, 9.4, 9.9], "optB88-vdW": [-0.57, 0.3, 9.3, 9.9, 10.3], "RPBE": [-0.43, 0.15, 10.9, 11.2, 11.5], "bonds_at_the_saddle": "Co–C 2.70 Å", "log10_prefactor": 12.6}, {"step": "acac* → CH3C(O)CC(CH3)O* + H*", "times": "2", "values": "as above"}, {"step": "CH3C(O)CC(CH3)O* → CH3CCC(CH3)O* + O*", "times": "3", "rev-vdW-DF2": [-0.99, 0.58, 7.4, 8.4, 9.2], "r²SCAN+rVV10": [-1.04, 0.54, 7.8, 8.8, 9.5], "optB88-vdW": [-1.01, 0.68, 6.2, 7.5, 8.4], "RPBE": [-1.11, 0.47, 8.6, 9.4, 10.0], "bonds_at_the_saddle": "C–O 1.72 Å", "log10_prefactor": 13.5}, {"step": "CH3CCC(CH3)O* → CH3CCCCH3* + O*", "times": "3", "rev-vdW-DF2": [-0.79, 0.74, 4.8, 6.1, 7.0], "r²SCAN+rVV10": [-0.84, 0.65, 5.8, 6.9, 7.6], "optB88-vdW": [-0.82, 0.85, 3.7, 5.2, 6.2], "RPBE": [-0.79, 1.11, 0.9, 2.8, 4.2], "bonds_at_the_saddle": "C–O 1.54 Å", "log10_prefactor": 12.6}, {"step": "CH3CCCCH3* → CH3CCCCH2* + H*", "times": "3", "rev-vdW-DF2": [0.08, 0.54, 7.4, 8.2, 8.7], "r²SCAN+rVV10": [-0.12, 0.38, 9.2, 9.6, 10.0], "optB88-vdW": [0.07, 0.65, 6.2, 7.2, 7.9], "RPBE": [0.29, 0.95, 3.1, 4.6, 5.7], "bonds_at_the_saddle": "C–H 1.56 Å", "log10_prefactor": 12.9}, {"step": "CH3CCCCH2* → CH2CCCCH2* + H*", "times": "3", "rev-vdW-DF2": [0.37, 0.73, 6.2, 7.3, 8.0], "r²SCAN+rVV10": [0.3, 0.74, 6.0, 7.2, 8.0], "optB88-vdW": [0.51, 0.88, 4.5, 5.9, 6.9], "RPBE": [0.69, 1.02, 3.0, 4.7, 5.9], "bonds_at_the_saddle": "C–H 1.72 Å", "log10_prefactor": 13.6}, {"step": "CH2CCCCH2* → CH2CCCCH* + H*", "times": "3", "rev-vdW-DF2": [0.18, 0.6, 7.4, 8.4, 9.0], "r²SCAN+rVV10": [0.01, 0.55, 8.0, 8.8, 9.4], "optB88-vdW": [0.26, 0.67, 6.7, 7.8, 8.6], "RPBE": [0.29, 0.75, 5.9, 7.1, 8.0], "bonds_at_the_saddle": "C–H 1.73 Å", "log10_prefactor": 13.7}, {"step": "2 H* → H2*", "times": "6", "values": "as above"}, {"step": "H2* → H2(g)", "times": "6", "values": "as above"}]}, "by_thermodynamics": {"about": "Each reactant's most favourable overall reaction by itself or with the film, whatever its rate, among the calculated solids and this network's gases, by rev-vdW-DF2's free energy at 300 °C.", "Co(acac)3": {"reaction": "19 CoSi2(s) + Co(acac)3(g) → 20 CoSi(s) + 3 SiO2(s) + 15 SiC(s) + 21/2 H2(g)", "electronic energy, and free energy at 200, 300 and 400 °C with each gas at 1 bar, in eV": {"rev-vdW-DF2": [-18.34, -24.27, -25.04, -25.79], "r²SCAN+rVV10": [-18.77, -24.7, -25.47, -26.23], "optB88-vdW": [-19.28, -25.2, -25.98, -26.73], "RPBE": [-12.82, -18.75, -19.52, -20.28]}, "agreement": "The functionals agree on the sign at 300 °C, where they differ by up to 6.46 eV, or 27% of its mean size."}, "Si2H6": {"reaction": "Si2H6(g) → 2 Si(s) + 3 H2(g)", "electronic energy, and free energy at 200, 300 and 400 °C with each gas at 1 bar, in eV": {"rev-vdW-DF2": [-0.58, -1.56, -1.74, -1.92], "r²SCAN+rVV10": [-0.48, -1.46, -1.64, -1.82], "optB88-vdW": [-0.52, -1.49, -1.67, -1.86], "RPBE": [-0.12, -1.1, -1.28, -1.46]}, "agreement": "The functionals agree on the sign at 300 °C, where they differ by up to 0.46 eV, or 29% of its mean size."}}, "decomposition_in_the_gas": {"method": "Single points in Gaussian bases in our DFT code, on PBE0-D3(BJ) structures, for the single steps that a search with the learned potential OrbMol-v2 found likeliest. Saddles have transition-state theory's rates, and bonds that break without one a ceiling, from rejoining at every collision. The rates are for 10 Pa of the vapour in 100 Pa of N2, and are forward ones alone, so less is lost where the products rejoin. Surfaces, chains and routes of several steps aren't counted, and can be far faster. Against 5 measured rates of silanes' and aluminium alkyls' eliminations at high pressure, the rates were off by a mean factor of 18.1 in ωB97M-V, 19.8 in PBE0-D3(BJ) and 86.0 in r²SCAN-D4. As free-energy barriers, in ωB97M-V, 8 differences between them of over 0.2 eV (0.68 on average) were 29% off, and 100% had the right sign. So ωB97M-V missed our pass mark (tenfold, with differences under 50% off and 85% right in sign). No transition metal's rate was checked, nor the slowing at low pressure. These rates aren't in the simulation.", "Co(acac)3": {"fastest_at_400_°C": "Co(acac)3 → Co(acac)2 + acac", "doubts": ["Some of these results are doubtful; see the notes after them."], "log10 of a ceiling on the calculated channels' forward rate per second at 200, 300 and 400 °C": {"ωB97M-V": [3.7, 6.5, 6.8], "PBE0-D3(BJ)": [6.1, 6.8, 6.8], "r²SCAN-D4": [-4.1, 0.7, 4.1], "ωB97M(2)": [-4.9, 0.1, 3.5]}, "notes_on_the_results": {"doubts": ["The fastest channel, Co(acac)3 → Co(acac)2 + acac, needs a change of spin, so its real rate may be lower by many powers of ten."]}}, "Si2H6": {"fastest_at_400_°C": "Si2H6 → SiH4 + SiH2", "doubts": ["Some of these results are doubtful; see the notes after them."], "log10 of the calculated channels' forward rate per second at 200, 300 and 400 °C": {"ωB97M-V": [-7.6, -3.8, -1.2], "PBE0-D3(BJ)": [-9.8, -5.4, -2.5], "r²SCAN-D4": [-9.9, -5.5, -2.6], "ωB97M(2)": [-8.0, -4.1, -1.5], "CCSD(T)": [-8.0, -4.1, -1.5]}, "notes_on_the_results": {"doubts": ["This molecule is one of the check's. At 327 °C and high pressure, ωB97M-V's rate for single molecules is 25 times too fast."]}}}}, "simulated_growth": {"about": "Simulated every 25 °C. Growth is the metal's atoms a nm² in the last cycle, and counts from 0.15. It's unlimited, as in chemical vapour deposition, if it's over 30 or if a dose of the precursor by itself still deposits over a quarter as much after 200 to 1,900 s of it, on the shared steps, which lack any traps or routes that this cycle's add. That deposit may then still be changing, by tenfold or more. What one reactant deposits otherwise is named at about that share, and etching is a net loss of the metal. Such rates assume an endless supply of gas. Self-limited growth needn't be saturated, since the cycle may clear the residues that stop a reactant by itself. A window is where growth is self-limited, the metal's share of the deposit is within 9 at.% of the film's, the precursor doesn't go on depositing with its residues, and no foreign solid is named. One is named only if it's favoured at the end of every dose (in unlimited growth, of the precursor's), among the elements and the incomplete set of compounds, nearly all binary, that were calculated. The face also has to hold over one atom a nm² of each of its foreign elements, even if only in whole ligands, so a solid may be favoured within a window too. Of several, the one that gains most for each of its atoms is named, though another may be more stable. All four functionals put every checked deposition from a halide, a carbonyl or RuO4 too far uphill, by about half of its enthalpy's mean size, so a lack of growth, or etching, may be false even where they agree.", "doubt": "The precursor's carbon has no sink in the model's main runs, so any that stays shuts the face, and limits the growth by assumption. A lack of deposition by the precursor alone, or a window's upper end, is therefore no sign that it's stable. In the other limit, if its carbon can also become graphite with no barrier, which may be too easy, the precursor alone still stops up to 650 °C in rev-vdW-DF2. Other residues, or fragments that don't reach bare C, can still shut the face, so that is no sign of stability either.", "rev-vdW-DF2": {"outcomes": {"50 to 650 °C": "no growth of CoSi2, with solid C favoured"}, "°C": [100, 150, 200, 250, 300, 350, 400], "Co in a cycle": [0, 0, 0, 0, 0, 0, 0], "Si in a cycle": [0.0094, 0, 0, 0, 0, 0, 0], "Co from the precursor alone, with no sink for its carbon": [0, 0, 0, 0, 0, 0, 0], "Co from the precursor alone, if its residues can form solids, and its carbon graphite, with no barrier": [0, 0, 0, 0, 0, 0.021, 0], "still_changing_in_the_last_cycle": "100 °C", "C left in broken ligands by its first dose": [13, 13, 12, 9.8, 9.7, 9.4, 8.9], "at_400_°C_where_the_cycles_give_no_growth": {"left_on_each_nm2": {"Si*": 15, "O*": 3.8, "C2*": 1.7, "CH2CCC*": 1.4}, "most_limiting_step": "Co(acac)3* → Co(acac)2* + acac*, in the dose and purge of Co(acac)3. Its barrier on the bare face is 0.74 eV. Made ten times faster both ways, it raises the growth a few cycles later from 2.6e-08 to 1.7e-07, the most of 39 tried that pile up no residue. Over the last 20 of 200 more cycles the mean growth is 1e-07 with that haste, and 1.5e-08 without."}}, "r²SCAN+rVV10": {"outcomes": {"50 °C": "no growth of CoSi2, with solid SiO2 favoured", "75 to 125 °C": "no growth of CoSi2, with solid SiC favoured", "150 to 275 °C": "no growth of CoSi2, with solid C favoured", "300 to 350 °C": "no growth of CoSi2, with solid SiC favoured", "375 to 525 °C": "no growth of CoSi2, with solid C favoured", "550 to 650 °C": "no growth of CoSi2, with solid SiC favoured"}, "°C": [100, 150, 200, 250, 300, 350, 400], "Co in a cycle": [0, 0, 0, 0, 0, 0, 0], "Si in a cycle": [0, 0, 0, 0, 0, 0, 0], "Co from the precursor alone, with no sink for its carbon": [0, 0, 0, 0, 0, 0, 0], "Co from the precursor alone, if its residues can form solids, and its carbon graphite, with no barrier": [0, 0, 0, 0, 0, 0.006, 0], "still_changing_in_the_last_cycle": "75 °C", "C left in broken ligands by its first dose": [12, 11, 10, 9.9, 9.8, 9.6, 9.2], "at_400_°C_where_the_cycles_give_no_growth": {"left_on_each_nm2": {"Si*": 15, "O*": 4.0, "C2*": 1.8, "CH2CCC*": 1.3}, "most_limiting_step": "Co(acac)3* → Co(CH3C(O)CC(CH3)O)(acac)2* + H*, in the dose and purge of Co(acac)3. Its barrier on the bare face is 0.66 eV. Made ten times faster both ways, it raises the growth a few cycles later from 1.4e-08 to 1.4e-07, the most of 37 tried that pile up no residue. Over the last 20 of 200 more cycles the mean growth is 1.3e-07 with that haste, and 1.3e-08 without."}}, "optB88-vdW": {"outcomes": {"50 to 650 °C": "no growth of CoSi2, with solid C favoured"}, "°C": [100, 150, 200, 250, 300, 350, 400], "Co in a cycle": [0, 0, 0, 0, 0, 0, 0], "Si in a cycle": [0, 0, 0, 0, 0, 0, 0], "Co from the precursor alone, with no sink for its carbon": [0, 0, 0, 0, 0, 0, 0], "Co from the precursor alone, if its residues can form solids, and its carbon graphite, with no barrier": [0, 0, 0, 0, 0.0082, 0, 0], "C left in broken ligands by its first dose": [13, 12, 9.7, 9.4, 9.0, 8.8, 8.6], "at_400_°C_where_the_cycles_give_no_growth": {"left_on_each_nm2": {"Si*": 15, "O*": 4.4, "CH2CCC*": 1.5, "C2*": 1.2}, "most_limiting_step": "None was confirmed. Making Co(acac)3* → Co(acac)2* + acac* ten times faster both ways raises the growth a few cycles later from 3.4e-08 to 3.1e-07, the most of 40 tried that pile up no residue, but that gain fades. Over the last 20 of 200 more cycles the mean growth is 8.5e-10 with that haste, and 8.5e-10 without. No other step was followed so long."}}, "RPBE": {"outcomes": {"50 to 650 °C": "no growth of CoSi2"}, "°C": [100, 150, 200, 250, 300, 350, 400], "Co in a cycle": [0, 0, 0, 0, 0, 0, 0], "Si in a cycle": [0.0083, 0, 0, 0, 0, 0, 0], "Co from the precursor alone, with no sink for its carbon": [0, 0, 0, 0, 0, 0, "etches all within reach"], "Co from the precursor alone, if its residues can form solids, and its carbon graphite, with no barrier": [0, 0, 0, 0, 0, 0, 0], "still_changing_in_the_last_cycle": "100 to 125 °C", "C left in broken ligands by its first dose": [0, 0, 0, 0, 0, 0, 0], "at_400_°C_where_the_cycles_give_no_growth": {"left_on_each_nm2": {"Si*": 15}, "most_limiting_step": "None was confirmed. Making Si2H6(g) → 2 SiH2* + 2 H* ten times faster both ways raises the growth a few cycles later from 9.3e-06 to 6.7e-05, the most of 4 tried that pile up no residue, but that gain fades. Over the last 20 of 200 more cycles the mean growth is 8.7e-07 with that haste, and 1.7e-06 without. No other step was followed so long."}}, "rev-vdW-DF2, if every adsorbate crowds every other": {"50 to 150 °C": "no growth of CoSi2, with solid C favoured", "175 to 325 °C": "no growth of CoSi2, with solid SiO2 favoured", "350 to 650 °C": "no growth of CoSi2"}}, "one_simulated_cycle": {"about": "Cycle 100 of rev-vdW-DF2's simulation at 400 °C, on each nm². Only the largest amounts are given.", "doses": [{"dose": "Co(acac)3", "gases_given_off_less_taken_up": {}, "left_after_its_purge": {"Si*": 15, "O*": 3.8, "C2*": 1.7, "CH2CCC*": 1.4}, "change_in_solids": {}}, {"dose": "Si2H6", "gases_given_off_less_taken_up": {}, "left_after_its_purge": {"Si*": 15, "O*": 3.8, "C2*": 1.7, "CH2CCC*": 1.4}, "change_in_solids": {}}]}, "simulated_window_up_to_400_°C": {"rev-vdW-DF2": "none", "r²SCAN+rVV10": "none", "optB88-vdW": "none", "RPBE": "none", "agreement": "No functional has one.", "rev-vdW-DF2, if every adsorbate crowds every other": "none"}}